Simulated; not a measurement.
{"title": "The residual resistivity of RuAl (CsCl type) with vacancies on sites of Ru, 11.8 for each 100 of all its sites, which is 24% of its Ru sites", "composition, at.%": {"Ru": 43.3, "Al": 56.7}, "the perfect crystal": "RuAl (CsCl type), Pm-3m (221)", "series": ["The residual resistivity of RuAl (CsCl type) with vacancies on sites of Ru", "The residual resistivity of RuAl (CsCl type) with defects, about 12 for each 100 of all the crystal's sites", "The residual resistivity of aluminides with vacancies on sites of the other element, about 12 for each 100 of all the crystal's sites"], "method": "The Kubo–Greenwood formula, summed by our own script on the levels and velocities of plane-wave PAW DFT in VASP 6.6.1, in r²SCAN, PBEsol and LDA, all on structures that PBEsol relaxed at 400 eV on 2×2×2 k-points. Each method has one self-consistent run on each cell, on 8 other inequivalent k-points, at 400 eV, with a Gaussian smearing of 0.1 eV and the PBE PAW datasets Al and Ru. The runs have no spin, and no moments were tried. A periodic cell conducts perfectly by itself, so each one's conductivity, as a mean over directions, was summed with an added scattering rate η of 0.1 to 0.5 eV (a Lorentzian's half width), and fitted to 1/(ρ + aη) + cη. The result is the cells' mean ρ, and the extrapolation is our own. The atoms are at rest, so it leaves out phonons, as well as grain boundaries, surfaces, spin–orbit coupling and localisation beyond the cell.", "structures found by": "Three supercells of different shapes each had 106 Ru and 106 Al sites. In each, 25 random Ru atoms were taken out. Each cell was shaken and relaxed on the learned potential PET-MAD, and PBEsol then relaxed its atoms and its cell. The disorder is frozen in, and wasn't annealed. We didn't calculate whether the crystal would hold so much, or would hold it in this form, so a real film may instead have other defects, clusters or a second phase.", "our tests": "We compared about 680 of our results with about 3 defects for each 100 sites, in PBEsol, with the dilute limit by another method and program, which they needn't match exactly. In hosts with ample carriers, about 530 defects with no spin gave a median of 0.99 times that limit, with four fifths between 0.78 and 1.22 times, and all between 0.3 and 2.5. Another 70 weak scatterers, whose limit is under 5 µΩ·cm, gave 0.8 to 2.3 times, and 34 that were run with spin 0.2 to 1.9. In semimetals and other hosts with few carriers, 46 gave 0.1 to 3.3 times. That leaves out the cases that we call unresolved and ten whose guests lay in another place, and no larger amount was compared. The functionals share these errors, so their spread is no bound on them.", "lab check": "This method narrowly passed its lab check on crystals. r²SCAN (or PBEsol, for three with moments) was off by a factor of 1.32 on average, where our limit for passing is 1.35, against the measured residual resistivities of 21 crystals with 2 to 26% of vacancies or solutes. It gave 0.6 to 1.3 times the measured value, but 3.5 times for one nitride whose perfect crystal is unstable. It put in the right order all ten pairs that differ only in amount, and whose measured values differ by over 20%. None had interstitials or exchanged atoms, and none was of NiAl, TiN, Ru, Mo, Rh or Ir.", "results": {"r²SCAN": {"the residual resistivity, in µΩ·cm": 75.2, "the same from each cell alone, µΩ·cm": [77.4, 77.4, 70.8], "the same from η of 0.2 to 0.6 eV, µΩ·cm": 78.7, "the same for the perfect crystal, which should give zero, µΩ·cm": 0.2, "states at the Fermi level, per eV and atom": 0.61, "the perfect crystal's states there": 0.78}, "PBEsol": {"the residual resistivity, in µΩ·cm": 74.6, "the same from each cell alone, µΩ·cm": [77.6, 75.6, 70.7], "the same from η of 0.2 to 0.6 eV, µΩ·cm": 77.9, "the same for the perfect crystal, which should give zero, µΩ·cm": 0.2, "states at the Fermi level, per eV and atom": 0.67, "the perfect crystal's states there": 0.81}, "LDA": {"the residual resistivity, in µΩ·cm": 74.5, "the same from each cell alone, µΩ·cm": [77.5, 75.2, 70.7], "the same from η of 0.2 to 0.6 eV, µΩ·cm": 77.7, "the same for the perfect crystal, which should give zero, µΩ·cm": 0.2, "states at the Fermi level, per eV and atom": 0.67, "the perfect crystal's states there": 0.81}}, "the methods' range, as % of their mean": 1, "the resistivity over the number of defects for each 100 of all the sites, µΩ·cm": {"r²SCAN": 6.4, "PBEsol": 6.3, "LDA": 6.3}, "the relaxed cells, in PBEsol": {"density, g/cm³": 6.71, "the perfect crystal's density, g/cm³": 8.06, "swelling over the perfect crystal with as many sites, % by volume (unsure by 0.5 points or more)": -2.2, "the largest principal strain of any cell against the perfect crystal, at equal volumes, % (unsure by up to 2 points)": 0.3, "rms move of the atoms from their sites, Å": 0.05, "shortest and typical distance from an atom of the first element to the nearest of the second, Å": {"Ru–Ru": [2.87, 2.93], "Ru–Al": [2.43, 2.53], "Al–Al": [2.82, 2.9]}}, "the first cell": {"vectors, Å": [[-0.014, -11.831, 5.925], [2.937, -5.887, -11.799], [14.8, 2.975, 2.963]], "atoms, Å": [["Al", 4.4, -10.28, -7.3], ["Al", 4.43, -16.23, -4.36], ["Al", 4.37, -13.28, -4.38], ["Al", 4.44, -13.36, -1.44], ["Al", 4.46, -10.33, -4.48], ["Al", 4.42, -10.33, -1.44], ["Al", 4.42, -10.37, 1.49], ["Al", 4.46, -10.31, 4.48], ["Al", 4.39, -7.45, -7.41], ["Al", 4.4, -7.36, -4.37], ["Al", 4.37, -7.37, -1.5], ["Al", 4.4, -7.34, 1.53], ["Al", 4.46, -7.39, 4.42], ["Al", 4.38, -4.34, -7.4], ["Al", 4.41, -4.41, -4.42], ["Al", 4.45, -4.37, -1.44], ["Al", 4.48, -4.47, 1.5], ["Al", 7.35, -10.3, -7.37], ["Al", 4.48, -13.31, 1.51], ["Al", 4.46, -1.51, -1.5], ["Al", 4.44, -1.46, 1.46], ["Al", 7.34, -16.24, -4.41], ["Al", 7.43, -13.31, -4.39], ["Al", 7.42, -13.24, -1.47], ["Al", 7.36, -10.29, -4.38], ["Al", 7.39, -10.33, -1.49], ["Al", 7.38, -10.35, 1.52], ["Al", 7.33, -10.33, 4.45], ["Al", 7.36, -7.37, -7.35], ["Al", 7.37, -7.38, -4.42], ["Al", 7.39, -7.37, -1.47], ["Al", 7.36, -7.35, 1.51], ["Al", 7.34, -7.35, 4.49], ["Al", 10.28, -13.24, -4.41], ["Al", 7.37, -4.46, -7.34], ["Al", 7.41, -4.44, -4.43], ["Al", 7.39, -4.4, -1.43], ["Al", 7.33, -4.42, 1.47], ["Al", 7.39, -4.48, 4.43], ["Al", 7.36, -13.25, 1.53], ["Al", 7.35, -1.46, -1.47], ["Al", 7.38, -1.48, 1.46], ["Al", 10.34, -7.33, -7.38], ["Al", 10.31, -16.21, -4.39], ["Al", 10.3, -13.28, -1.44], ["Al", 10.36, -10.36, -4.4], ["Al", 10.34, -10.33, -1.48], ["Al", 10.36, -10.31, 1.52], ["Al", 10.37, -10.34, 4.47], ["Al", 10.36, -7.37, -4.4], ["Al", 10.34, -7.37, -1.45], ["Al", 10.33, -7.4, 1.51], ["Al", 10.34, -7.36, 4.47], ["Al", 13.28, -13.26, -4.36], ["Al", 10.34, -4.42, -7.35], ["Al", 10.32, -4.41, -4.42], ["Al", 10.35, -4.42, -1.44], ["Al", 10.35, -4.41, 1.49], ["Al", 10.34, -4.4, 4.43], ["Al", 10.34, -1.47, -4.44], ["Al", 10.38, -1.44, -1.46], ["Al", 10.36, -1.42, 1.51], ["Al", 13.28, -7.37, -7.39], ["Al", 10.36, 1.45, 1.47], ["Al", 13.33, -13.32, -1.46], ["Al", 13.3, -10.3, -4.43], ["Al", 13.31, -10.33, -1.47], ["Al", 13.28, -10.3, 1.51], ["Al", 13.29, -10.35, 4.48], ["Al", 13.34, -7.36, -4.41], ["Al", 13.31, -7.35, -1.45], ["Al", 13.32, -7.38, 1.5], ["Al", 13.3, -7.34, 4.49], ["Al", 13.3, -7.37, 7.43], ["Al", 13.27, -4.38, -7.39], ["Al", 13.31, -4.43, -4.39], ["Al", 13.25, -4.35, -1.4], ["Al", 13.31, -4.41, 1.5], ["Al", 13.28, -4.43, 4.47], ["Al", 16.27, -10.28, -4.34], ["Al", 13.32, -1.47, -4.42], ["Al", 13.37, -1.5, -1.53], ["Al", 13.31, -1.44, 1.51], ["Al", 13.34, -1.43, 4.47], ["Al", 13.32, 1.48, 1.46], ["Al", 16.25, -4.39, -7.33], ["Al", 16.17, -13.25, -1.44], ["Al", 16.31, -10.36, -1.45], ["Al", 16.3, -10.33, 1.48], ["Al", 1.45, -13.32, 1.52], ["Al", 16.25, -7.33, -4.41], ["Al", 16.26, -7.36, -1.5], ["Al", 1.44, -10.35, -1.45], ["Al", 1.46, -10.34, 1.49], ["Al", 1.46, -10.38, 4.45], ["Al", 16.32, -4.48, -4.5], ["Al", 16.25, -4.4, -1.41], ["Al", 1.48, -7.38, -1.47], ["Al", 1.48, -7.41, 1.49], ["Al", 4.4, -13.25, -7.33], ["Al", 16.32, -1.42, -4.47], ["Al", 1.43, -4.47, -4.46], ["Al", 1.48, -4.45, -1.47], ["Al", 1.44, -4.4, 1.49], ["Al", 1.47, -1.46, -1.47], ["Al", 4.43, -7.36, -10.33], ["Ru", 17.67, -8.82, -5.88], ["Ru", 17.7, -2.88, -8.74], ["Ru", 2.91, -14.76, -5.86], ["Ru", 2.95, -11.81, -2.94], ["Ru", 2.97, -11.92, 0.04], ["Ru", 2.95, -11.83, 2.97], ["Ru", 2.94, -8.74, -5.88], ["Ru", 2.93, -8.9, -2.99], ["Ru", 2.94, -8.86, 0.0], ["Ru", 2.98, -8.88, 2.99], ["Ru", 2.9, -5.89, -8.8], ["Ru", 2.96, -5.88, 0.0], ["Ru", 2.87, -5.87, 3.01], ["Ru", 2.98, -3.04, -5.83], ["Ru", 2.95, -2.96, -0.01], ["Ru", 3.01, 0.0, -0.04], ["Ru", 5.84, -14.74, -5.84], ["Ru", 5.95, -14.76, -2.88], ["Ru", 5.95, -11.83, -5.87], ["Ru", 5.87, -11.82, -2.95], ["Ru", 5.94, -11.82, 0.01], ["Ru", 5.92, -8.85, -8.86], ["Ru", 5.89, -8.83, -2.94], ["Ru", 5.9, -8.85, 0.07], ["Ru", 5.9, -8.86, 2.97], ["Ru", 5.81, -5.9, -8.75], ["Ru", 5.83, -5.85, -3.01], ["Ru", 5.88, -5.91, -0.01], ["Ru", 5.91, -2.95, -2.98], ["Ru", 5.9, -2.95, 2.95], ["Ru", 5.92, 0.02, -0.02], ["Ru", 8.83, -14.76, -2.88], ["Ru", 8.84, -11.79, -5.87], ["Ru", 8.85, -11.82, 0.03], ["Ru", 8.88, -11.81, 2.99], ["Ru", 8.87, -8.88, -5.89], ["Ru", 8.87, -8.85, -2.95], ["Ru", 8.86, -8.87, 0.01], ["Ru", 8.8, -8.84, 3.02], ["Ru", 8.89, -8.86, 5.94], ["Ru", 8.83, -5.87, -8.87], ["Ru", 8.81, -5.89, -5.89], ["Ru", 8.85, -5.88, -2.94], ["Ru", 8.84, -5.88, 0.04], ["Ru", 8.87, -5.9, 2.99], ["Ru", 8.83, -2.91, -2.93], ["Ru", 8.94, -2.9, 0.03], ["Ru", 8.86, -2.97, 2.93], ["Ru", 8.85, 0.02, -0.02], ["Ru", 11.75, -14.72, -2.92], ["Ru", 11.86, -11.8, -2.96], ["Ru", 11.82, -11.83, -0.02], ["Ru", 11.85, -11.83, 3.0], ["Ru", 11.87, -8.86, -5.92], ["Ru", 11.86, -8.85, -2.96], ["Ru", 11.82, -8.85, 0.02], ["Ru", 11.84, -8.83, 3.02], ["Ru", 11.81, -8.79, 5.96], ["Ru", 11.82, -5.88, -8.86], ["Ru", 11.84, -5.88, -5.87], ["Ru", 11.84, -5.87, -2.9], ["Ru", 11.82, -5.89, 0.06], ["Ru", 11.8, -5.84, 3.03], ["Ru", 11.85, -2.94, -5.87], ["Ru", 11.84, -2.94, -2.95], ["Ru", 11.86, -0.02, 2.99], ["Ru", 14.77, -14.78, -2.95], ["Ru", 14.77, -11.82, 0.03], ["Ru", 14.82, -11.83, 2.93], ["Ru", 14.82, -8.86, -2.97], ["Ru", 14.82, -8.87, -0.04], ["Ru", 14.78, -8.85, 2.99], ["Ru", 14.76, -8.86, 5.94], ["Ru", 14.77, -5.85, -5.87], ["Ru", 14.78, -5.86, -0.01], ["Ru", 14.76, -5.89, 3.0], ["Ru", 14.74, -5.86, 5.99], ["Ru", 14.8, -2.92, 0.0], ["Ru", 14.75, -2.93, 2.98], ["Ru", 14.8, -0.02, -0.01], ["Ru", 14.8, 0.04, 2.96]]}, "run_times": ["relaxations with the learned potential PET-MAD, and not DFT, 4 runs (187 to 212 atoms): 28 to 33 s each on 4 vCPUs (AMD EPYC).", "PBEsol relaxation, in VASP, 4 runs (187 to 212 atoms): 563 to 2,665 s each on 32 vCPUs (AMD EPYC).", "r²SCAN single point with optical matrix elements, in VASP, 6 runs (187 to 212 atoms): 1,581 to 2,964 s each on 32 vCPUs (AMD EPYC, Intel Xeon).", "PBEsol single point with optical matrix elements, in VASP, 6 runs (187 to 212 atoms): 965 to 2,095 s each on 32 vCPUs (AMD EPYC, Intel Xeon).", "LDA single point with optical matrix elements, in VASP, 6 runs (187 to 212 atoms): 1,163 to 1,999 s each on 32 vCPUs (AMD EPYC)."]}